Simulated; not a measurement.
{"formula": "La6Ni3Cu", "space_group": "P2_1/m", "property": "orbital make-up of the electronic states", "method": {"name": "r²SCAN, with Löwdin's projections of the states", "program": "our DFT code", "known_error": "In our tests on 61 crystals, our DFT code and VASP agreed within 0.05 eV on a centre and 1 point on a share nine times in ten, but another choice of orbitals often changes a share by 10 to 60% of itself, and typically moves a centre by 0.1 eV, or by 0.3 for an early metal's d and 0.7 for a metal's p."}, "notes": ["Our DFT code projects the states on free atoms' orbitals, made orthogonal by Löwdin's method, and our own script averages over energy, so counts and shares are approximate.", "A shell's centre is the mean energy of the middle 80% of its filled states, over all its element's atoms, and its marks are the means around their 10% and 90% points. Its count includes its share of the bonds, so a formally empty shell has one too.", "Energies are from the Fermi level, and states are counted down to −12 eV, or −17 for La 5d. A shell may have gaps between its marks, so its centre is a mean and needn't be a level. Weight in a distant band can pull a mark far out, and the centre too.", "Densities of states are of both spins, and are converged to about 5%, except beside narrow peaks and in dips. Those at the Fermi level are averaged over about 0.1 eV, so beside a steep edge they take in its tail.", "The rest of the states lies in shells that aren't named, such as most elements' outer s, or in no orbital, as between the atoms. Most metals' empty p shells aren't projected on, so their neighbours' counts and shares take in part of that weight.", "The d shell of La is wide enough to take in part of the neighbours' states, so its weight in the filled states and at the Fermi level can be too high.", "The f shell of La is empty in the free atom, so its count is mixed in from other states, and its weight in the filled states and at the Fermi level depends much on the projection."], "caution": "The crystal's structure or ground state is in some doubt; see the notes after the results.", "structure": {"cell": {"a": 10.738, "b": 3.881, "c": 14.3, "beta": 110.71}, "sites": [["La", "2e", -0.0024, 0.25, 0.1164], ["La", "2e", 0.2771, 0.25, 0.821], ["La", "2e", 0.3227, 0.25, 0.5872], ["La", "2e", 0.3312, 0.25, 0.3294], ["La", "2e", 0.6514, 0.25, 0.9107], ["La", "2e", 0.9548, 0.25, 0.6068], ["Ni", "2e", 0.1735, 0.25, 0.9914], ["Ni", "2e", 0.5753, 0.25, 0.5215], ["Ni", "2e", 0.8382, 0.25, 0.3408], ["Cu", "2e", 0.5538, 0.25, 0.2367]], "relaxed_in": "r²SCAN", "starting_structure": "a calculated one from the Alexandria database"}, "values": {"filled_shells": {"La 5d": {"electrons_per_atom": 2.3, "centre_eV": -1.56, "lower_mark_eV": -3.3, "upper_mark_eV": -0.2}, "La 4f": {"electrons_per_atom": 0.2, "centre_eV": -1.49, "lower_mark_eV": -2.9, "upper_mark_eV": -0.2}, "Ni 3d": {"electrons_per_atom": 8.8, "centre_eV": -2.12, "lower_mark_eV": -2.7, "upper_mark_eV": -1.4}, "Cu 3d": {"electrons_per_atom": 9.7, "centre_eV": -3.3, "lower_mark_eV": -3.5, "upper_mark_eV": -2.8}}, "states_at_the_fermi_level_per_eV_per_atom": 0.92, "mean_states_per_eV_per_atom_in_ranges_from_the_fermi_level": {"−1.5 to 0 eV": 0.87, "−0.3 to 0 eV": 0.93, "0 to 0.3 eV": 0.97, "0 to 1.5 eV": 1.28}, "shares_at_the_fermi_level_percent": {"La 5d": 66, "Ni 3d": 10, "La 4f": 6, "Cu 3d": 1, "the rest": 17}, "states_at_the_fermi_level_per_eV_per_atom_of_its_element": {"La 5d": 1.02, "La 4f": 0.096, "Ni 3d": 0.29, "Cu 3d": 0.084}}, "ground_state": {"method": "r²SCAN", "program": "our DFT code", "energy_above_hull_meV_per_atom": 55, "magnetic_order": "ferromagnetic", "kind_of_order_is_decided_in_this_method": false}, "notes_on_the_results": {"notes": ["Within 1.5 eV of the Fermi level the density of states, per eV and atom and averaged over about 0.1 eV, is highest (1.56) at the upper end of that range. Within 1.5 eV of the Fermi level it is lowest (0.69) at −0.85 eV.", "The remaining notes are on the crystal's structure and ground state.", "The magnetic order is undecided, since a rougher run with opposed spins, which are slight within the atomic spheres, ended near or below parallel spins and wasn't followed up. DFT often gives a metal weak moments that the real one lacks, so this one's may not be real."]}, "run_times": {"this_property": ["Our DFT code, r²SCAN single point with density of states (20 atoms, 108 k-points, 595-point k-mesh for the density of states, spin-polarised): 12 min on 16 vCPUs (Intel Xeon)."]}}